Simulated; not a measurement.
{"formula": "AuGaSe2", "space_group": "Cc", "property": "band gap", "method": {"name": "HSE06, without phonons or spin–orbit coupling, but for the values that name the coupling", "program": "dft", "known_error": "In our tests on 150 semiconductors to which it gave 1 to 4 eV, HSE06 missed the measured gap by 0.3 eV on average, and was up to about 1 eV too narrow in ionic ones."}, "notes": ["HSE06's band edges were sought on its k-mesh, at points where the ground state's bands lie at or near their edges, and where its own levels pointed to a narrower gap. So a place that symmetry doesn't fix is usually taken from those bands, and is only rough.", "The change that spin–orbit coupling makes to the gap is from HSE06 made self-consistent with it.", "In our tests on 16 gaps under 4 eV, HSE06 with the coupling was 0.2 eV narrower than measured on average, and it can be 1 eV narrower in an ionic crystal.", "Coordinates of k are in the reciprocal axes of the conventional cell."], "values": {"band_gap_eV": 1.83, "gap_type": "indirect", "valence_top_at": "zone-boundary point k = (0, 1, 0)", "conduction_bottom_at": "near k = (0, 0.15, 0)", "least_direct_gap_eV": 2.13, "least_direct_gap_at": "zone-boundary point k = (0, 1, 0)", "band_gap_with_spin_orbit_eV": 1.72, "least_direct_gap_with_spin_orbit_eV": 2.05}, "structure": {"cell": {"a": 9.032, "b": 8.814, "c": 6.415, "beta": 131.82}, "sites": [["Au", "4a", 0, 0.0166, 0], ["Ga", "4a", 0.0891, 0.3811, 0.4598], ["Se", "4a", 0.1682, 0.3662, 0.1684], ["Se", "4a", 0.2617, 0.1699, 0.794]], "relaxed_in": "r²SCAN+rVV10", "starting_structure": "a calculated one, made by putting other elements into a structure from the Materials Project or the Crystallography Open Database and relaxing it with the learned potential PET-OMat"}, "ground_state": {"method": "r²SCAN+rVV10", "program": "dft", "energy_above_hull_meV_per_atom": 43, "band_gap_eV": 1.36, "band_gap_with_spin_orbit_eV": 1.28, "magnetic_order": "none"}, "run_times": {"this_property": ["HSE06 single point with band energies, 2 runs (8 atoms): 14 s (3×3×3 k-mesh, bands at 2 k-points) and 27 s (75 k-points, bands at 4 k-points) on 16 vCPUs (AMD EPYC).", "HSE06+SOC single point with band energies (8 atoms, 3×3×3 k-mesh, bands at 2 k-points): 2.2 min on 16 vCPUs (AMD EPYC).", "Together these used 47 vCPU-minutes."]}}